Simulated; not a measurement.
{"formula": "Rh8SbTe2", "space_group": "Immm", "property": "orbital make-up of the electronic states", "method": {"name": "r²SCAN, with Löwdin's projections of the states", "program": "our DFT code", "known_error": "In our tests on 61 crystals, our DFT code and VASP agreed within 0.05 eV on a centre and 1 point on a share nine times in ten, but another choice of orbitals often changes a share by 10 to 60% of itself, and typically moves a centre by 0.1 eV, or by 0.3 for an early metal's d and 0.7 for a metal's p."}, "notes": ["Our DFT code projects the states on free atoms' orbitals, made orthogonal by Löwdin's method, and our own script averages over energy, so counts and shares are approximate.", "A shell's centre is the mean energy of the middle 80% of its filled states, over all its element's atoms, and its marks are the means around their 10% and 90% points. Its count includes its share of the bonds, so a formally empty shell has one too.", "Energies are from the Fermi level, and states are counted down to −12 eV, or −17 for Sb 5s, Sb 5p, Te 5s and Te 5p. A shell may have gaps between its marks, so its centre is a mean and needn't be a level. Weight in a distant band can pull a mark far out, and the centre too.", "Densities of states are of both spins, and are converged to about 5%, except beside narrow peaks and in dips. Those at the Fermi level are averaged over about 0.1 eV, so beside a steep edge they take in its tail.", "The rest of the states lies in shells that aren't named, such as most elements' outer s, or in no orbital, as between the atoms. Most metals' empty p shells aren't projected on, so their neighbours' counts and shares take in part of that weight.", "These states are calculated without spin–orbit coupling, which would split Sb 5p and Te 5p."], "values": {"filled_shells": {"Rh 4d": {"electrons_per_atom": 8.4, "centre_eV": -2.65, "lower_mark_eV": -5.3, "upper_mark_eV": -0.8}, "Sb 5s": {"electrons_per_atom": 1.5, "centre_eV": -11.03, "lower_mark_eV": -11.6, "upper_mark_eV": -5.4}, "Sb 5p": {"electrons_per_atom": 3.1, "centre_eV": -5.23, "lower_mark_eV": -6.8, "upper_mark_eV": -2.4}, "Te 5s": {"electrons_per_atom": 1.6, "centre_eV": -13.35, "lower_mark_eV": -13.8, "upper_mark_eV": -8.2}, "Te 5p": {"electrons_per_atom": 3.8, "centre_eV": -5.6, "lower_mark_eV": -7.1, "upper_mark_eV": -1.7}}, "states_at_the_fermi_level_per_eV_per_atom": 0.86, "mean_states_per_eV_per_atom_in_ranges_from_the_fermi_level": {"−1.5 to 0 eV": 1.23, "−0.3 to 0 eV": 0.74, "0 to 0.3 eV": 0.79, "0 to 1.5 eV": 0.65}, "shares_at_the_fermi_level_percent": {"Rh 4d": 91, "Te 5p": 4, "Sb 5p": 1, "the rest": 3}, "states_at_the_fermi_level_per_eV_per_atom_of_its_element": {"Rh 4d": 1.07, "Sb 5s": 0.031, "Sb 5p": 0.11, "Te 5s": 0.018, "Te 5p": 0.19}}, "structure": {"cell": {"a": 3.916, "b": 7.397, "c": 12.232}, "sites": [["Rh", "4g", 0, 0.2583, 0], ["Rh", "4i", 0, 0, 0.1596], ["Rh", "8l", 0, 0.2424, 0.3297], ["Sb", "2b", 0, 0.5, 0.5], ["Te", "4j", 0.5, 0, 0.3423]], "relaxed_in": "r²SCAN", "starting_structure": "a calculated one from the Alexandria database"}, "ground_state": {"method": "r²SCAN", "program": "our DFT code", "energy_above_hull_meV_per_atom": 92, "magnetic_order": "none"}, "notes_on_the_results": {"notes": ["Within 1.5 eV of the Fermi level the density of states, per eV and atom and averaged over about 0.1 eV, is highest (2.00) at −1.25 eV. Within 1.5 eV of the Fermi level it is lowest (0.45) at the upper end of that range."]}, "run_times": {"this_property": ["Our DFT code, r²SCAN single point with density of states (11 atoms, 10×10×10 k-mesh, 18×18×18 k-mesh for the density of states): 63 s on 16 vCPUs (AMD EPYC)."]}}